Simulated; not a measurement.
{"formula": "Ba2SrCaS4", "space_group": "P2/m", "property": "electronic permittivity and Born charges", "method": {"name": "HSE06 perturbation theory, with the ions held, on the structure from r²SCAN+rVV10", "program": "dft", "known_error": "In our tests of HSE06 on 19 crystals without moments, the electronic permittivity was typically 2% from the measured one, and at worst 35% too low."}, "notes": ["The indices and the reflectance, at normal incidence, hold well below the gap and above the vibrations, and the polarisability is by Clausius and Mossotti's relation. A single permittivity is a mean over directions, and the single index and the reflectance follow from the mean electronic permittivity. The principal indices are listed lowest first, and the birefringence is their spread.", "Tensors have x along a and y in the plane of a and b, and a Born tensor is that of the atom at its site's listed position, with a row for each direction of the field. An element's sites are numbered in the structure's order.", "The structure's stability wasn't tested in HSE06.", "The remaining notes are on the crystal's structure and ground state.", "The gap in r²SCAN+rVV10 is typically 20 to 30% too narrow, by our tests."], "structure": {"cell": {"a": 7.484, "b": 4.322, "c": 7.523, "beta": 109.35}, "sites": [["Ba", "1a", 0, 0, 0], ["Ba", "1e", 0.5, 0.5, 0], ["Sr", "1f", 0, 0.5, 0.5], ["Ca", "1g", 0.5, 0, 0.5], ["S", "2m", 0.2496, 0, 0.7309], ["S", "2n", 0.2631, 0.5, 0.2725]], "relaxed_in": "r²SCAN+rVV10", "starting_structure": "a calculated one from the Alexandria database"}, "values": {"electronic_permittivity": 4.37, "refractive_index": 2.09, "principal_refractive_indices": [2.087, 2.088, 2.096], "birefringence": 0.009, "reflectance_below_the_gap": 0.125, "electronic_polarisability_Å3_per_formula_unit": 29.0, "electronic_permittivity_tensor": [[4.36, 0, 0], [0, 4.36, 0], [0, 0, 4.39]], "born_charges_e": [{"site": "Ba1", "mean": 2.58, "tensor": [[2.57, 0, 0.02], [0, 2.51, 0], [0.02, 0, 2.66]]}, {"site": "Ba2", "mean": 2.56, "tensor": [[2.47, 0, -0.02], [0, 2.53, 0], [-0.02, 0, 2.67]]}, {"site": "Sr", "mean": 2.37, "tensor": [[2.43, 0, 0.02], [0, 2.38, 0], [0.02, 0, 2.29]]}, {"site": "Ca", "mean": 2.37, "tensor": [[2.37, 0, -0.03], [0, 2.42, 0], [-0.03, 0, 2.32]]}, {"site": "S1", "mean": -2.47, "tensor": [[-2.47, 0, 0.02], [0, -2.45, 0], [0.02, 0, -2.48]]}, {"site": "S2", "mean": -2.47, "tensor": [[-2.45, 0, -0.01], [0, -2.47, 0], [-0.02, 0, -2.49]]}]}, "ground_state": {"method": "r²SCAN+rVV10", "program": "dft", "energy_above_hull_meV_per_atom": 39, "magnetic_order": "none"}, "run_times": {"this_property": ["HSE06 single point (8 atoms, 16 k-points): 7 s on 16 vCPUs (Intel Xeon).", "HSE06 DFPT permittivity and Born charges with their ground state (8 atoms, 16 k-points, further k-points of its own for the field's response): 92 s on 16 vCPUs (Intel Xeon).", "Together these used 26 vCPU-minutes."]}}